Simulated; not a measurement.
{"formula": "SrMgZn2In2", "space_group": "P-3m1", "property": "plasma frequency and Fermi velocity", "method": {"name": "r²SCAN", "program": "The DFT code and BoltzTraP2 26.3.1", "known_error": "In our tests on 28 metals, its plasma frequencies missed the measured ones by 13% in the median and were mostly too high, most of all in the magnets Fe and FeSn, at 1.7 and 2.6 times the measured."}, "notes": ["BoltzTraP2 interpolated the bands from 173 irreducible k-points. The sums over the Fermi surface are at 300 K, without spin–orbit coupling. The plasma frequency is Drude's, unscreened. All electrons are taken to have one mean free path λ, which isn't calculated. Correlations that make electrons heavier are left out."], "values": {"plasma_frequency_eV": 4.81, "rms_fermi_velocity_1e5_m_per_s": 8.09, "resistivity_times_mean_free_path_1e-16_ohm_m2": 18.2, "lowest_plasma_frequency_eV": 4.45, "highest_plasma_frequency_eV": 4.98, "resistivity_times_mean_free_path_along_best_axis_1e-16_ohm_m2": 17.1, "resistivity_times_mean_free_path_along_worst_axis_1e-16_ohm_m2": 20.9}, "structure": {"cell": {"a": 4.633, "c": 7.647}, "sites": [["Sr", "1a", 0, 0, 0], ["Mg", "1b", 0, 0, 0.5], ["Zn", "2d", "1/3", "2/3", 0.2973], ["In", "2d", "1/3", "2/3", 0.711]], "relaxed_in": "r²SCAN", "starting_structure": "a calculated one from the Alexandria database"}, "ground_state": {"method": "r²SCAN", "program": "dft", "energy_above_hull_meV_per_atom": 96, "magnetic_order": "none"}, "notes_on_the_results": {"notes": ["The plasma frequency is 4.98 eV in the ab plane and 4.45 along c, with a root mean square of 4.81. On their own k-mesh, these sums have 0.32 states per eV and atom at the Fermi level.", "The resistivity times λ is 17.1 × 10⁻¹⁶ Ω m² in the ab plane and 20.9 along c, with a harmonic mean of 18.2."]}, "run_times": {"this_property": ["r²SCAN single point with band energies, 2 runs (6 atoms, 375 k-points): 21 s (bands at 72 k-points) and 23 s (bands at 173 k-points) on 4 vCPUs (Intel Xeon).", "r²SCAN single point with band energies (6 atoms, 375 k-points, bands at 320 k-points): 9 s on 16 vCPUs (AMD EPYC).", "BoltzTraP2, band interpolation and Boltzmann transport, 2 runs (6 atoms, 6 bands): 11 s (72 irreducible k-points) and 14 s (173 irreducible k-points) on 4 vCPUs (AMD EPYC).", "Together these used 7.0 vCPU-minutes."]}}